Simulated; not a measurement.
{"step": "cyclo[C(C(C)(CH2))CHCHCCHCH]* → cyclo[C(C(C)(CH))CHCHCCHCH]* + H*", "face": "Ru(10-11)", "about": "Part of a network of reactions for the thermal atomic layer deposition of Ru on itself. The slab was cut from the crystal at rev-vdW-DF2's lattice (a = 2.711, c = 4.276 Å), and is 6.5 Å thick, with its lowest 50% of atoms held. In rev-vdW-DF2 its surface energy is 10% above that of the lowest face that was tried, (0001). In rev-vdW-DF2's tests of this slab with Cl, CO and an adatom, a finer k-mesh than the energies' moved an energy of adsorption by up to 0.02 eV (1.0%), a wider cell (where the site was the same) by 0.008 eV (0.4%), and more held layers by 0.09 eV (4.8%), where the percentages are of those energies' mean size.", "method": "Plane-wave PAW DFT in our DFT code. rev-vdW-DF2 made the structures and vibrations, from starts that learned potentials proposed, and r²SCAN+rVV10, optB88-vdW and RPBE are single points on those structures. optB88-vdW is close kin to rev-vdW-DF2, so their agreement shows little, and RPBE has no dispersion, so it binds large fragments too weakly. A star marks what is adsorbed. Each fragment is alone in its cell on a clean face, where a film that grows is crowded and rough. Energies are electronic, with no zero-point energy unless they say so. The slab is Ru56, with its lowest 28 atoms held, in a cell of 0.93 nm² by 22.5 Å, with a dipole correction. Its k-mesh is 2×2 shifted for structures and 3×3 for energies, which are extrapolated from a Gaussian smearing of 0.2 eV. Each energy had a search for lower electronic states. rev-vdW-DF2's also tested for a magnet, and the other methods have spin only where it found one. Wavenumbers are with the slab held still, so by the reduced mass the stretch of a bond to one of its atoms is too low, by up to about half where that atom is much the lighter. Reactants and products are each at their lowest found, and apart, from runs that aren't among those timed here. Atoms count as bonded within 1.22 times the sum of their covalent radii plus 0.1 Å, and hollows of different stacking aren't told apart.", "search": "The learned potential PET-MAD began 18 scans and 40 guesses with the bonds half made, and refined the lowest, which it also tried at 24 other places. Another learned potential climbed from 32 copies of the lowest tops. DFT tried 2 of the lowest paths, and a lower one may exist. Moves between sites and conformers are taken to be faster than the step. One calculator jumped between all these structures, which is the likely cause of any warning on its trajectory's energy.", "known_errors": ["Against 15 barriers of small molecules on Ru, Rh, Ir and NiAl, derived from measurements (three are those of functionals that match molecular beams, one of them RPBE), the mean absolute error was 0.41 eV (46% of the mean size) in rev-vdW-DF2, 0.50 (55%) in r²SCAN+rVV10, 0.35 (39%) in optB88-vdW and 0.16 (18%) in RPBE. On average rev-vdW-DF2 put the 7 from the gas 0.56 eV (77%) too low, the 5 splittings on the surface 0.29 eV (31%) too low and the 3 recombinations 0.28 eV (22%) too high. In rev-vdW-DF2, 29 differences between them of over 0.2 eV (0.87 on average) were 58% off, and 86% had the right sign. So rev-vdW-DF2 missed our pass mark (0.2 eV and 25%, with differences under 50% off and 85% right in sign). RPBE met it. Trends between faces are barely tested. No measured case had a halogen, a precursor or a large ligand, or was on Mo or a silicide.", "A random 162 steps were searched again on PET-MAD alone, about three times as hard and from another seed. In rev-vdW-DF2 its top was over 0.1 eV lower (about 14% of a typical barrier) in 24, and that much higher in 11. Only 10 of the lower ones were converged saddles that lead to the products, and those were at most 0.5 eV lower.", "As a test of the program alone, VASP made r²SCAN+rVV10 single points on the same structures for 1099 steps of smaller fragments without spin. Its barriers differed from our DFT code's by a mean 0.004 eV (0.6% of their mean size), and by at most 0.03."], "outcome": "The top is a saddle that was converged on DFT's forces, with a negative curvature along its mode. DFT relaxations from its two sides gave the structures before and after it. Those could stop at 0.05 eV/Å, so either may be a shelf and no true minimum.", "top_above_the_reactants_eV": {"rev-vdW-DF2": 0.79, "r²SCAN+rVV10": 0.79, "optB88-vdW": 0.87, "RPBE": 0.85, "range": "0.08 eV, 10% of their mean size (0.08 eV without RPBE)"}, "reaction_energy_eV": {"rev-vdW-DF2": -0.03, "r²SCAN+rVV10": -0.1, "optB88-vdW": 0.07, "RPBE": 0.04, "range": "0.17 eV, of values near zero (0.17 eV without RPBE)", "signs": "differ"}, "rates": {"about": "By transition-state theory, at kT/h over the highest in free energy of the top and the two sides, with no tunnelling, diffusion or count of equivalent paths. Where two fragments meet, a constant is per site, and is to be multiplied by both coverages. The adsorbate's atoms vibrate harmonically on a rigid slab, with imaginary modes and those under 50 cm⁻¹ raised to that, which understates the entropy of what is loosely bound.", "°C": [200, 300, 400], "forward": {"rev-vdW-DF2_zero_point_change_to_the_top_eV": -0.14, "rev-vdW-DF2_prefactor_over_the_top_at_300_°C_per_s": "1.1e+13", "log10_rate_constant_per_s": {"rev-vdW-DF2": [6.1, 7.4, 8.3], "r²SCAN+rVV10": [6.1, 7.4, 8.3], "optB88-vdW": [5.2, 6.6, 7.6], "RPBE": [5.4, 6.8, 7.8], "range": [0.9, 0.8, 0.7], "range_without_RPBE": [0.9, 0.8, 0.7]}}, "backward": {"rev-vdW-DF2_zero_point_change_to_the_top_eV": -0.01, "rev-vdW-DF2_prefactor_over_the_top_at_300_°C_per_s": "1.1e+13", "log10_rate_constant_per_s": {"rev-vdW-DF2": [4.4, 5.9, 7.0], "r²SCAN+rVV10": [3.6, 5.3, 6.5], "optB88-vdW": [4.4, 6.0, 7.1], "RPBE": [4.4, 5.9, 7.0], "range": [0.8, 0.7, 0.6], "range_without_RPBE": [0.8, 0.7, 0.6]}}}, "in_rev-vdW-DF2": {"apart": {"cyclo[C(C(C)(CH2))CHCHCCHCH]*": "C to 4 Ru; C to 1 Ru (×6); C to 2 Ru (×2)", "cyclo[C(C(C)(CH))CHCHCCHCH]*": "C to 4 Ru; C to 1 Ru (×6); C to 2 Ru; C to 3 Ru", "H*": "H to 3 Ru"}, "along_the_path": {"before": {"eV_against_the_top_on_the_structures_mesh": -0.56, "parting_C3–H4_Å": 1.09, "bonded": "C to 4 Ru; C to 2 Ru; C to 1 Ru (×5); C to 3 Ru"}, "top": {"eV_against_the_top_on_the_structures_mesh": 0.0, "parting_C3–H4_Å": 1.58, "bonded": "C to 4 Ru; C to 1 Ru (×6); C to 2 Ru; H to 1 Ru; C to 3 Ru"}, "after": {"eV_against_the_top_on_the_structures_mesh": -0.66, "parting_C3–H4_Å": 3.22, "bonded": "C to 4 Ru; C to 1 Ru (×6); C to 2 Ru; H to 2 Ru; C to 3 Ru"}}, "at_the_top": {"bonds_to_the_slab_Å": {"C1–Ru(s)": [2.06, 2.14, 2.17, 2.34], "C2–Ru(s)": [2.18], "C3–Ru(s)": [2.12, 2.14], "H4–Ru(s)": [1.68], "C6–Ru(s)": [2.27], "C7–Ru(s)": [2.25], "C9–Ru(s)": [2.15], "C11–Ru(s)": [2.05, 2.43, 2.52], "C12–Ru(s)": [2.15], "C14–Ru(s)": [2.47]}, "own_bonds_Å": {"C1–C2": 1.47, "C2–C3": 1.5, "C2–C6": 1.47, "C6–C7": 1.48, "C7–C9": 1.43, "C9–C11": 1.45, "C11–C12": 1.47, "C6–C14": 1.46, "C12–C14": 1.43}, "bader_charge_e": -1.43, "bader_charges_e": {"C1": -0.55, "C2": -0.06, "C3": -0.31, "C6": -0.08, "C7": -0.12, "C9": -0.1, "C11": -0.27, "C12": -0.11, "C14": -0.1}, "work_function_eV": {"clean": 5.2, "with_it": 4.3}, "d_band_centre_of_the_bonded_atoms_when_clean_eV": -1.38, "largest_move_of_a_slab_atom_Å": 0.18, "wavenumbers_cm-1": "927i 114 166 209 275 306 340 372 385 445 472 499 505 518 540 559 600 603 632 719 741 764 812 821 831 920 932 958 1008 1070 1084 1120 1176 1207 1249 1298 1326 1337 1395 1763 2984 3017 3053 3062 3081", "structure_Å": "C1 0.00 0.00 0.93; C2 1.23 0.28 1.69; C3 2.23 -0.83 1.58; H4 1.45 -2.18 1.32; H5 2.65 -1.28 2.48; C6 1.71 1.64 1.94; C7 3.15 1.84 2.21; H8 3.71 1.01 2.65; C9 3.74 3.14 2.18; H10 4.75 3.31 2.54; C11 2.93 4.23 1.67; C12 1.48 4.13 1.92; H13 0.93 5.00 2.28; C14 0.88 2.83 1.95; H15 -0.18 2.73 2.21; Ru(s) 1.35 -1.53 -0.22; Ru(s) 1.33 1.23 -0.26; Ru(s) -1.29 -1.48 0.09; Ru(s) -1.37 1.26 0.04; Ru(s) 3.60 -0.20 0.06; Ru(s) 3.66 2.51 0.12; Ru(s) 1.28 3.95 -0.21; Ru(s) 3.56 5.36 0.09"}}, "run_times": ["a search for a fragment's poses with the learned potential PET-MAD (71 atoms): 729 s on 16 vCPUs (Intel Xeon).", "a search for a step's saddles with the learned potential PET-MAD (71 atoms): 536 s on 16 vCPUs (Intel Xeon).", "rev-vdW-DF2 search for a saddle and its ends in our DFT code, with the learned potential PET-MAD choosing the steps (71 atoms): 933 s on 16 vCPUs (AMD EPYC).", "rev-vdW-DF2 relaxation of a slab in our DFT code (56 atoms): 27 s on 16 vCPUs (AMD EPYC).", "rev-vdW-DF2 single point on a slab in our DFT code, with a search for lower electronic states, 3 runs (56 to 71 atoms): 19 to 345 s each on 16 vCPUs (AMD EPYC).", "r²SCAN+rVV10 single point on a slab in our DFT code, with a search for lower electronic states, 2 runs (56 to 71 atoms): 134 to 165 s each on 16 vCPUs (AMD EPYC, Intel Xeon).", "optB88-vdW single point on a slab in our DFT code, with a search for lower electronic states, 2 runs (56 to 71 atoms): 45 to 57 s each on 16 vCPUs (AMD EPYC).", "RPBE single point on a slab in our DFT code, with a search for lower electronic states, 2 runs (56 to 71 atoms): 65 to 99 s each on 16 vCPUs (Intel Xeon).", "searches for saddles and their ends with a learned potential, and not DFT (71 atoms): 14 s on one shared H100.", "rev-vdW-DF2 force constants of an adsorbate by finite differences in our DFT code, 3 runs (71 atoms): 355 to 665 s each on 16 vCPUs (AMD EPYC, Intel Xeon)."]}